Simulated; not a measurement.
{"formula": "LaSc3(BO3)4", "space_group": "R32", "property": "electric field gradients and quadrupole couplings", "method": {"name": "r²SCAN", "program": "dft", "known_error": "In our tests on 74 crystals, 83 quadrupole couplings of various elements lay typically 10% from the measured ones, and within 25% four times in five, though small ones can be far off."}, "notes": ["The gradients are for atoms at rest. Vzz is the tensor's principal value of largest size. A coupling is the size of eQVzz/h, for the isotope's tabulated quadrupole moment Q (Stone, IAEA, INDC(NDS)-0833, 2021). A site's number counts its element's sites in the structure's order.", "The remaining notes are on the crystal's structure and ground state.", "A crystal with this formula and space group has been made, but this one began from another, predicted structure, and needn't have the same arrangement of atoms.", "The gap in r²SCAN is typically 20 to 30% too narrow, by our tests."], "caution": "Some of these results are doubtful; see the notes after them.", "structure": {"cell": {"a": 9.53, "c": 8.478}, "sites": [["La", "3a", 0, 0, 0], ["Sc", "9d", 0.5052, 0, 0], ["B", "3b", 0, 0, 0.5], ["B", "9e", 0.4908, 0, 0.5], ["O", "9e", 0.1452, 0, 0.5], ["O", "9e", 0.6355, 0, 0.5], ["O", "18f", 0.0135, 0.1925, 0.814]], "relaxed_in": "r²SCAN", "starting_structure": "a calculated one from the Materials Project"}, "values": {"sites": {"La": {"Vzz_1e21_V_per_m2": -29.4, "asymmetry": 0.0, "isotope": "139La", "quadrupole_coupling_size_MHz": 146, "highest_NQR_line_MHz": 31.4}, "Sc": {"Vzz_1e21_V_per_m2": -4.77, "asymmetry": 0.37, "isotope": "45Sc", "quadrupole_coupling_size_MHz": 25.4, "highest_NQR_line_MHz": 5.36}, "B1": {"Vzz_1e21_V_per_m2": 2.68, "asymmetry": 0.0, "Vzz_axis": "along c", "isotope": "11B", "quadrupole_coupling_size_MHz": 2.63, "highest_NQR_line_MHz": 1.32}, "B2": {"Vzz_1e21_V_per_m2": 2.67, "asymmetry": 0.03, "Vzz_axis": "at 89° to its shortest bond (to O)", "isotope": "11B", "quadrupole_coupling_size_MHz": 2.62, "highest_NQR_line_MHz": 1.31}, "O1": {"Vzz_1e21_V_per_m2": -5.91, "asymmetry": 0.65, "isotope": "17O", "quadrupole_coupling_size_MHz": 3.66, "highest_NQR_line_MHz": 1.03}, "O2": {"Vzz_1e21_V_per_m2": -5.33, "asymmetry": 0.91, "isotope": "17O", "quadrupole_coupling_size_MHz": 3.3, "highest_NQR_line_MHz": 0.886}, "O3": {"Vzz_1e21_V_per_m2": -6.18, "asymmetry": 0.82, "isotope": "17O", "quadrupole_coupling_size_MHz": 3.83, "highest_NQR_line_MHz": 1.04}}}, "ground_state": {"method": "r²SCAN", "program": "dft", "energy_above_hull_meV_per_atom": 110, "magnetic_order": "none"}, "notes_on_the_results": {"notes": ["By Löwdin's projections, B1's p orbital along the axis of Vzz holds 0.54 electrons, and the two across it 0.65 each on average; B2's p orbital along the axis of Vzz holds 0.53 electrons, and the two across it 0.65 each on average. These counts move charge from anions to cations, so they compare only between sites with like neighbours, and to about 0.03 electron. In our tests an imbalance of under 0.2 electron followed the gradient poorly.", "Where the asymmetry is near 1, Vzz's sign and axis say little.", "The remaining notes are on the crystal's structure and ground state.", "The crystal lies 110 meV per atom above another structure of this formula, one from the Materials Project in space group C2/c."]}, "run_times": {"this_property": ["r²SCAN single point with electric field gradients (20 atoms, 176 k-points): 32 s on 4 vCPUs (Intel Xeon).", "r²SCAN single point (20 atoms, 176 k-points): 44 s on 4 vCPUs (Intel Xeon).", "Together these used 5.1 vCPU-minutes."]}}